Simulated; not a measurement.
{"formula": "Cu6NbVTe8", "space_group": "P-42m", "property": "point defect", "of": {"defect": "Si on V's site"}, "method": {"name": "HSE06 supercell at one k-point, with the atoms held where r²SCAN+rVV10 left them after a search in PBEsol, and corrected for its size", "program": "VASP 6.6.1, with our DFT code for the band gap and the permittivities, and pydefect 0.10.1 for the correction"}, "notes": ["Charges from +3 to −1 were calculated, in a supercell of 64 atoms whose images lie 11.8 Å apart. There, at one mean-value k-point, away from Γ, VASP relaxed 15 defect structures with PBEsol, and then, with r²SCAN+rVV10, the best at each charge that the defect held. A relaxation stops, often at its first step in the second functional, once it is predicted to gain under 4 meV more in the first or 8 meV in the second, and that gain is counted. One that runs out of steps may have up to 50 meV left. The size correction (after Kumagai and Oba) uses a static permittivity of 10.5 to 10.6 by axis.", "Only the nearest neighbours are listed, so longer bonds may be left out.", "The remaining notes are on the crystal's structure and ground state.", "r²SCAN+rVV10 puts Cu's and Ag's filled d levels too high, so such a compound's gap is typically 0.6 to 1.1 eV too narrow, and can close."], "caution": "Some of these results are doubtful; see the notes after them.", "values": {"host_band_gap_eV": 1.35, "stable_charges": [0, -1], "transition_levels": [{"charges": "0/-1", "above_valence_band_eV": 0.24, "below_conduction_band_eV": 1.11}]}, "structure": {"cell": {"a": 5.877, "c": 11.739}, "sites": [["Cu", "2e", 0.5, 0, 0], ["Cu", "2f", 0.5, 0, 0.5], ["Cu", "2g", 0, 0, 0.2506], ["Nb", "1a", 0, 0, 0], ["V", "1c", 0, 0, 0.5], ["Te", "4n", 0.252, 0.252, 0.3745], ["Te", "4n", 0.2606, 0.2606, 0.8691]], "relaxed_in": "r²SCAN+rVV10", "starting_structure": "a guess, made by putting other elements into another crystal's structure, and relaxing or resizing it with learned potentials"}, "ground_state": {"method": "r²SCAN+rVV10", "program": "our DFT code", "energy_above_hull_meV_per_atom": 0, "magnetic_order": "none"}, "notes_on_the_results": {"notes": ["VASP then ran HSE06 on three of the defect's structures and on the perfect cell, with the atoms held. Those are the states that were stable in r²SCAN or might become so, and the hybrid hasn't tested any other charge. The valence-band top is the perfect cell's highest level, moved by r²SCAN's step from its k-point to the true top, and the gap of 1.4 eV is HSE06's by our DFT code. These values leave out spin–orbit coupling, which narrows the ground state's gap by 0.08 eV.", "As the Fermi level rises through the gap, the defect's charge goes from 0 to −1. (0/−1) lies 0.24 eV above the valence-band top and 1.11 eV below the conduction-band bottom. No positive state was found to be stable in the gap (though the crossing (+1/0) lies only 0.13 eV inside the valence band).", "Counting from the valence-band top, the study from r²SCAN+rVV10's energies, in the same gap, has (0/−1) at 0.43 eV. Not all of that study's levels are settled.", "At a charge of −1, it has 3 Cu at 2.50 to 2.52 Å and 4 Te at 2.54 to 2.72 Å, where V had 4 Te at 2.56 Å and 6 Cu at 2.94 Å (of which 3 Cu are now 3.34 Å away), and lies 0.5 Å off the site. At a charge of 0, with one unpaired electron and 49% of the atoms' spin on two Te and one Cu, it has 3 Cu at 2.47 to 2.50 Å and 4 Te at 2.54 to 2.71 Å, where V had 4 Te at 2.56 Å and 6 Cu at 2.94 Å (of which 3 Cu are now 3.33 to 3.47 Å away), and lies 0.6 Å off the site."], "on_the_method": {"known_error": "Only two deep acceptors' levels were checked, which were 0.06 and 0.13 eV deeper than measured."}}, "run_times": {"this_property": ["Our DFT code, r²SCAN single point, 2 runs (16 atoms): 22 s (32 k-points) and 39 s (100 k-points) on 4 vCPUs (AMD EPYC).", "Our DFT code, r²SCAN single point with band energies (16 atoms, 64 k-points, bands at 59 k-points): 23 s on 16 vCPUs (AMD EPYC).", "Our DFT code, r²SCAN single point with band energies, 2 runs (16 atoms): 32 s (64 k-points, bands at 13 k-points) and 33 s (75 k-points, bands at 4 k-points) on 4 vCPUs (AMD EPYC).", "Our DFT code, HSE06 single point with band energies (16 atoms, 75 k-points, bands at 5 k-points): 3.9 min on 32 vCPUs (AMD EPYC).", "Our DFT code, r²SCAN DFPT Γ-point phonons, permittivity and Born charges with their ground state (16 atoms, 64 k-points, further k-points of its own for the field's response): 2.1 min on 16 vCPUs (AMD EPYC).", "pydefect, finite-size charge corrections, 21 runs: 2 to 3 s each on 4 vCPUs, summing to 45 s.", "Its runs, timed or not, include those on the perfect crystal, and the semilocal search for the defect's structures."]}}